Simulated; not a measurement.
{"formula": "TlAsBr4", "space_group": "C2/c", "property": "effective masses", "method": {"name": "r²SCAN+rVV10 without spin–orbit coupling or phonons, as the bare bands' conductivity masses, averaged over each edge's carriers at 300 K", "program": "The DFT code and BoltzTraP2 26.3.1", "known_error": "In our tests against HSE06 with spin–orbit coupling, r²SCAN's mean masses were 8% off for the electrons of 12 semiconductors and 13% off for the holes of nine, which were mostly too light."}, "notes": ["A carrier's mass is the harmonic mean over directions.", "The distance to the next band is the least at one k-point, among the states within 0.1 eV of the edge.", "Spin–orbit coupling on its heavy atoms can change the masses markedly.", "Coordinates of k are in the reciprocal axes of the conventional cell.", "The remaining notes are on the crystal's structure and ground state.", "Without spin–orbit coupling, the gap in r²SCAN+rVV10 of a halide of Tl or Pb is typically about 10% too narrow.", "With spin–orbit coupling a gap in r²SCAN+rVV10 is usually too narrow, so it needn't be nearer the real one than the gap without."], "caution": "The crystal's structure or ground state is in some doubt; see the notes after the results.", "structure": {"cell": {"a": 9.245, "b": 14.707, "c": 6.739, "beta": 121.92}, "sites": [["Tl", "4e", 0, 0.1077, 0.25], ["As", "4e", 0, 0.5856, 0.25], ["Br", "8f", 0.1491, 0.3001, 0.6695], ["Br", "8f", 0.235, 0.4409, 0.2005]], "relaxed_in": "r²SCAN+rVV10", "starting_structure": "a calculated one from the Alexandria database"}, "values": {"electron_mass_mₑ": 0.48, "electron_masses_by_direction_mₑ": {"at 15° from the normal to the ab plane": 0.18, "at 15° from a": 1.8, "along b": 7.2}, "electron_density_of_states_mass_mₑ": 1.4, "effective_density_of_conduction_states_at_300_K_per_cm3": 4e+19, "conduction_bottom_at": "Γ", "distance_to_the_next_conduction_band_eV": 0.07, "hole_mass_mₑ": 0.61, "hole_masses_by_direction_mₑ": {"at 9° from the normal to the ab plane": 0.25, "at 9° from a": 1.7, "along b": 3.6}, "hole_density_of_states_mass_mₑ": 1.6, "effective_density_of_valence_states_at_300_K_per_cm3": 5.2e+19, "valence_top_at": "near k = (0.45, 0, −0.19)", "distance_to_the_next_valence_band_eV": 0.22}, "ground_state": {"method": "r²SCAN+rVV10", "program": "dft", "energy_above_hull_meV_per_atom": 34, "magnetic_order": "none"}, "notes_on_the_results": {"notes": ["The remaining notes are on the crystal's structure and ground state.", "The crystal's strongest bonds, judged by their lengths, formed layers before its relaxation, and now form a three-dimensional network."]}, "run_times": {"this_property": ["r²SCAN+rVV10 single point with band energies, 6 runs (12 atoms, 36 k-points): from 10 s (bands at 48 k-points) to 45 s (bands at 254 k-points) on 16 vCPUs (Intel Xeon), summing to 2.4 min.", "r²SCAN+rVV10 single point with band energies (12 atoms, 36 k-points, bands at 1 k-point): 9 s on 4 vCPUs (Intel Xeon).", "BoltzTraP2, band interpolation and Boltzmann transport (12 atoms, 5 bands, 805 irreducible k-points): 24 s on 4 vCPUs (Intel Xeon).", "Together these used 40 vCPU-minutes."]}}